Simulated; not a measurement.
{"formula": "BaAgAs", "space_group": "P6_3/mmc", "property": "point defect", "of": {"defect": "Ag on Ba's site"}, "method": {"name": "DD-RSH-CAM supercell at one k-point, with the atoms held where r²SCAN+rVV10 left them after a search in PBEsol, and corrected for its size", "program": "VASP 6.6.1, with our DFT code for the band gap and the permittivities, and pydefect 0.10.1 for the correction"}, "notes": ["Those differ slightly, which adds to the error of any difference between the runs, and can by itself fail a check.", "Where Ag has a partly filled d or f shell, its levels are less sure, since its structures and spins come from semilocal functionals, and a hybrid too can misplace such a shell.", "Only the nearest neighbours are listed, so longer bonds may be left out.", "A shallow level's depth isn't the hybrid's own, since the model takes its mass and permittivity from the study in r²SCAN."], "caution": "Some of these results are doubtful; see the notes after them.", "structure": {"cell": {"a": 4.607, "c": 8.91}, "sites": [["Ba", "2a", 0, 0, 0], ["Ag", "2c", "1/3", "2/3", 0.25], ["As", "2d", "1/3", "2/3", 0.75]], "relaxed_in": "r²SCAN+rVV10", "starting_structure": "a measured one from the Crystallography Open Database"}, "values": {"host_band_gap_eV": 0.7, "stable_charges": [0, -1], "transition_levels": [{"charges": "0/-1", "above_valence_band_eV": 0.0, "below_conduction_band_eV": 0.7, "kind": "shallow acceptor"}]}, "ground_state": {"method": "r²SCAN+rVV10", "program": "our DFT code", "energy_above_hull_meV_per_atom": 0, "magnetic_order": "none"}, "notes_on_the_results": {"notes": ["Charges from +1 to −3 were calculated, in a supercell of 48 atoms whose images lie 12.0 Å apart. There, at one mean-value k-point, away from Γ, VASP relaxed 17 defect structures with PBEsol, and then, with r²SCAN+rVV10, the best at each charge that the defect held. A relaxation stops, often at its first step in the second functional, once it is predicted to gain under 4 meV more in the first or 8 meV in the second, and that gain is counted. One that runs out of steps may have up to 50 meV left. The size correction (after Kumagai and Oba) uses a static permittivity of 20 to 22 by axis, from our DFT code's perturbation theory with r²SCAN. That functional gives this crystal a direct gap of only 0.41 eV, so the permittivity is a rough one, from a coarse k-mesh that avoids the points of high symmetry.", "VASP then ran DD-RSH-CAM on two of the defect's structures and on the perfect cell, with the atoms held. Those are the states that were stable in r²SCAN or might become so, with any other spin that lay lowest in PBEsol but that neither of the two could hold, and the hybrid hasn't tested any other charge. The valence-band top is the perfect cell's highest level, moved by r²SCAN's step from its k-point to the true top, and the gap of 0.7 eV is DD-RSH-CAM's by our DFT code. DD-RSH-CAM's share of exact exchange falls from 100% at short range to 8% at long range, which is the inverse of the crystal's electronic permittivity, and is half way between at 0.4 Å.", "As the Fermi level rises through the gap, the defect's charge goes from 0 to −1. (0/−1) is shallow: no deeper state of its hole was found, and a hydrogen-like model with a calculated band mass of 0.18 free-electron masses binds it by under 0.01 eV. No positive state was found to be stable in the gap.", "Counting from the valence-band top, the study from r²SCAN+rVV10's energies, in HSE06's gap of 0.7 eV, has (0/−1) shallow, under 0.01 eV from the valence-band top by a hydrogen-like model.", "At a charge of −1, it has 2 As at 2.72 Å, 4 Ag at 2.81 to 3.57 Å and 5 Ba at 3.43 to 4.59 Å, where Ba had 6 Ag at 3.47 Å, 6 As at 3.47 Å and 8 Ba at 4.45 to 4.61 Å (of which 3 Ba are now 5.26 to 5.77 Å away, 2 Ag are now 4.28 Å away and 4 As are now 3.72 to 4.52 Å away), and lies 1.2 Å off the site.", "In DD-RSH-CAM some of the charge is in a band at a charge of 0, so that state is left out.", "These further numbers aren't settled. A state at a charge of 0 isn't counted, since some of the charge is in a band. If it is counted, then by DD-RSH-CAM's own states, at 0 and −1, (0/−1) lies 0.26 eV inside the valence band. The energy of so spread a hole depends on the cell. At its one k-point, the perfect crystal's highest filled level lies 0.51 eV below the valence-band top, and the hole gains up to 0.14 eV by exchange with itself.", "The remaining notes are on the crystal's structure and ground state.", "In r²SCAN+rVV10, a gap as narrow as this crystal's is often half the real one, or less."], "on_the_method": {"known_error": "This sort of defect wasn't checked systematically, but donors' levels deeper than 0.1 eV were 0.4 eV from measured ones on average, and anion vacancies' 0.2 eV."}}, "run_times": {"this_property": ["Our DFT code, r²SCAN DFPT permittivity and Born charges with their ground state (6 atoms, 320 k-points, further k-points of its own for the field's response): 48 s on 16 vCPUs (AMD EPYC).", "Our DFT code, RPA@r²SCAN dielectric matrix at one q-point with its ground state (6 atoms, 4 k-points, 683 empty bands, 150 eV screening cutoff): 11 s on 16 vCPUs (Intel Xeon).", "Our DFT code, DD-RSH-CAM single point (6 atoms, 108 k-points): 50 s on 16 vCPUs (Intel Xeon).", "Our DFT code, r²SCAN single point, 2 runs (6 atoms): 6 s (75 k-points) and 8 s (320 k-points) on 4 vCPUs (AMD EPYC).", "Our DFT code, r²SCAN single point with band energies, 2 runs (6 atoms, 196 k-points): 8 s (bands at 3 k-points) and 19 s (bands at 76 k-points) on 4 vCPUs (AMD EPYC).", "Our DFT code, HSE06 single point (6 atoms, 108 k-points): 23 s on 16 vCPUs (Intel Xeon).", "Our DFT code, r²SCAN single point with band energies (6 atoms, 196 k-points, bands at 4 k-points): 10 s on 4 vCPUs (Intel Xeon).", "Our DFT code, r²SCAN DFPT permittivity and Born charges with their ground state (6 atoms, 75 k-points): 5.0 min on 4 vCPUs (Intel Xeon).", "Our DFT code, r²SCAN DFPT Γ-point phonons with their ground state (6 atoms, 75 k-points): 16 min on 4 vCPUs (Intel Xeon).", "pydefect, finite-size charge corrections, 16 runs: 2 to 4 s each on 4 vCPUs, summing to 39 s.", "Its runs, timed or not, include those on the perfect crystal, and the semilocal search for the defect's structures."]}}